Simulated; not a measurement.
{"formula": "PdCu3", "space_group": "Pm-3m", "property": "relaxed structure and ground state", "method": {"name": "revPBE", "program": "dft", "in_general": "The crystal is relaxed with density functional theory in a plane-wave PAW code, using revPBE, a GGA functional, with spin. DFT starts from a learned potential's guess (PET-MAD or PET-OMat) where that lies near the starting structure, and from the starting structure too where the guess goes far. A few collinear magnetic orders are tried wherever a moment survives, and the relaxation keeps the starting symmetry unless such an order lowers it. All this is at 0 K, for perfectly ordered crystals, without zero-point energy, spin–orbit coupling, a Hubbard U or long-range dispersion forces."}, "values": {"volume_Å3_per_atom": 13.17, "density_g_per_cm3": 9.36, "formation_energy_eV_per_atom": -0.1, "band_gap_eV": 0.0, "magnetic_order": "none"}, "structure": {"cell": {"a": 3.749}, "sites": [["Pd", "1a", 0, 0, 0], ["Cu", "3c", 0, 0.5, 0.5]], "relaxed_in": "revPBE", "starting_structure": "a measured one from the Crystallography Open Database", "before_relaxation": {"space_group": "Pm-3m", "cell": {"a": 3.69}, "sites": [["Pd", "1a", 0, 0, 0], ["Cu", "3c", 0, 0.5, 0.5]]}}, "measured": ["Measured at an unlisted temperature: a = 3.690 Å (Wyckoff, The Structure of Crystals, second edition, 1931; COD 5910109). Cells that old were often given in kX units, and so may be 0.2% too short. The relaxed volume is 4.9% larger."], "notes_on_the_results": {"notes": ["Relaxed PdCu₃: space group Pm-3m, 4 atoms in the primitive cell, 13.17 Å³ per atom, 9.36 g/cm³", "Neighbours: Pd has 12 Cu at 2.65 Å [cuboctahedron]. Cu has 4 Pd at 2.65 Å and 8 Cu at 2.65 Å [cuboctahedron]. The shortest Pd–Pd distance is 3.75 Å.", "Formation energy: −0.100 eV per atom, from fcc Pd (space group Fm-3m, ferromagnetic in revPBE, unlike the real metal) and fcc Cu (space group Fm-3m).", "Magnetism: no moments. No lower state came from starting with parallel spins.", "Band gap (revPBE): none, so it is a metal. The density of states at the Fermi level, averaged over about 0.1 eV, is 0.42 per eV per atom."]}, "run_times": {"this_calculation": ["revPBE single point, 4 runs (4 atoms): from 3 s (256 k-points, spin-polarised) to 4 s (686 k-points, spin-polarised, light settings) on 4 vCPUs (AMD EPYC), summing to 13 s.", "revPBE relaxation, 2 runs (4 atoms): 6 s (686 k-points, 5 steps) and 7 s (4,000 k-points, 4 steps) on 4 vCPUs (AMD EPYC).", "revPBE single point with band energies (4 atoms, 864 k-points, bands at 146 k-points): 4 s on 4 vCPUs (AMD EPYC).", "Together these used 2.0 vCPU-minutes."]}}